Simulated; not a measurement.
{"title": "The resistivity that dilute F adds to Al3Nb", "method": "Plane-wave PAW DFT in our DFT code, at 570 eV with a Fermi–Dirac smearing of 0.1 eV. In a small cell of 64 sites, r²SCAN relaxed each defect from one or more shaken starts with no symmetry, and the lowest end was searched for lower electronic and magnetic states in each functional but LAK, which is run without spin, and only where r²SCAN finds no moment. A moment that gains under 0.01 eV is dropped. That form, and up to two within 0.2 eV of it, were then relaxed with their symmetry held in a large cell of 256 sites at the crystal's own lattice, which chose between them. The resistivity is that of a lone defect in the infinite metal, to all orders in the large cell's self-consistent potential (on 4×4×4 k-points), and is averaged over its equivalent sites and orientations. One at.% is one defect for each 100 of the crystal's atoms. The final runs, which give the resistivities, moments and energies (but for those of the next lowest ends), have a smearing of 0.03 eV instead, unless a doubt says otherwise. They start from the structures and moments that were found with 0.1 eV, and have no spin where there were no moments. PBEsol, RPBE and LAK take the same structure, scaled to their own volume of the crystal. It's the cold, dilute limit, with no phonons, clusters or Kondo effect, and with no spin–orbit coupling unless that is named.", "our tests": "In our r²SCAN tests on about ten symmetric defects in six good metals, a denser mesh or a smearing of 0.04 eV changed the resistivity by at most 2%, and a cell of half the size by at most 4% (or 5% for one very weak scatterer). On 28 impurities' places, about twice as many fresh starts of the same kinds found nothing lower by more than about 0.01 eV, but other kinds of start often did. The functionals' spread is no bound on the error. In the cases that have a smearing of 0.03 eV and a denser mesh, one or three fewer divisions changed about 1,000 resistivities with no moment by a median 0.1%, and none by over 10%. Of those with a moment, they changed 2 of 164 in compounds by over 10%, and 8 of 57 in elements. In nonmagnetic hosts they changed the cells' moments by a median 6%, and about one in six by over 20%. The lab check had a smearing of 0.1 eV. Every guest between the sites also had a separate search, which began with it in a host atom's place. That found a lower form for about one in twelve, all in compounds, and their records give that form or tell of it. About half of all the guests between the sites also had a wider search in VASP, which led to a form lower than ours for about 4% of them, so some of the rest probably have one too. Where H, B, C, N, O, F, P, S, Cl or Ar stands for a host atom, it was also searched from farther off that site. That found a lower form or pair at about one site in five, as their records say. Other guests had that search only in a few roomy hosts. About 600 of the searched sites also had a wider search in VASP, which led to a still lower form or pair at about 4% of them, so some of the rest probably have one too.", "lab check": "This method passed its lab check on elemental metals. The main method differed from the measured residual resistivities of 67 solutes and vacancies, in 12 elemental metals, by 30% on average, where our limit for passing is 35%. The 6 vacancies were off by a factor of 1.6 on average (5 too high), and the 12 solutes in cobalt by a factor of 1.6 on average (11 too low). The worst was a magnetic solute, too low by a factor of 4.9 in r²SCAN, but within a quarter in three other functionals. The main method differed from 6 less certain values, among them Ru's only two, by a factor of 2.3 on average. We found no measurement for Rh, Ir or a compound.", "host": {"formula": "Al3Nb", "structure": "D022", "space group": "I4/mmm (139)", "a, b and c in r²SCAN, Å": [3.835, 3.835, 8.579]}, "defects": [{"defect": "F between the sites", "the added resistivity in the dilute limit, in µΩ·cm per at.%, as a mean over directions": {"r²SCAN": 34.3, "PBEsol": 30.8, "RPBE": 33.1, "LAK": 39.6}, "the methods' range, as % of their mean": 26, "that resistivity along each axis, in r²SCAN": {"a": 29.0, "c": 45.0}, "that resistivity from the small cell, in r²SCAN": {"relaxed": 43.0}, "the relaxed defect, in r²SCAN": {"nearest atoms' distances from it, Å (and those of their sites in the perfect crystal)": ["2 Al at 1.80 (1.46)", "1 Nb at 2.17 (2.06)"], "largest move of a host atom, Å": 0.34, "swelling of the crystal at a fixed number of sites, Å³, from the stress": 13.3}, "search": {"starts": 6, "of which ended in this form": 4, "next lowest ends, in r²SCAN": [{"eV higher, in the small cell": 0.42, "nearest atoms": {"Al": 2}, "shortest distance, Å": 1.79}]}, "doubts": ["Some of these results are doubtful; see the notes after them."], "notes_on_the_results": {"doubts": ["Defects add very much in this crystal, as they do in semimetals. The value is only the slope at vanishing concentration, with the pure, cold crystal's Fermi level. A whole at.% would shift and blur the bands, and may add far less, as it may at room temperature.", "The small cell's value is 25% higher, so the large one's may not have converged.", "In r²SCAN, PBEsol, RPBE and LAK the program warns that the defect's disturbance fills the supercell."]}}, {"defect": "F bound to a vacancy on the Al site 2b", "the added resistivity in the dilute limit, in µΩ·cm per at.%, as a mean over directions": {"r²SCAN": 255.0, "PBEsol": 216.0, "RPBE": 205.0, "LAK": 271.0}, "the methods' range, as % of their mean": 28, "that resistivity along each axis, in r²SCAN": {"a": 266.0, "c": 233.0}, "that resistivity from the small cell, in r²SCAN": {"relaxed": 288.0, "with the host's atoms left on their sites": 327.0}, "the relaxed defect, in r²SCAN": {"nearest atoms' distances from it, Å (and those of their sites in the perfect crystal)": ["1 Al at 1.88 (1.87)", "2 Nb at 2.26 (2.20)"], "largest move of a host atom, Å": 0.09, "distance from the site's middle, Å": 1.11, "swelling of the crystal at a fixed number of sites, Å³, from the stress": 3.6, "Bader charge, e": -0.94, "host atoms' median Bader charges, e": {"Nb": -0.59}}, "search": {"starts": 6, "of which ended in this form": 6}, "doubts": ["Some of these results are doubtful; see the notes after them."], "notes_on_the_results": {"doubts": ["Defects add very much in this crystal, as they do in semimetals. The value is only the slope at vanishing concentration, with the pure, cold crystal's Fermi level. A whole at.% would shift and blur the bands, and may add far less, as it may at room temperature."]}}, {"defect": "F bound to a vacancy on the Al site 4d", "the added resistivity in the dilute limit, in µΩ·cm per at.%, as a mean over directions": {"r²SCAN": 285.0, "PBEsol": 245.0, "RPBE": 229.0, "LAK": 293.0}, "the methods' range, as % of their mean": 24, "that resistivity along each axis, in r²SCAN": {"a": 214.0, "c": 426.0}, "that resistivity from the small cell, in r²SCAN": {"relaxed": 285.0, "with the host's atoms left on their sites": 267.0}, "the relaxed defect, in r²SCAN": {"nearest atoms' distances from it, Å (and those of their sites in the perfect crystal)": ["1 Al at 1.85 (1.75)", "2 Nb at 2.31 (2.23)"], "largest move of a host atom, Å": 0.14, "distance from the site's middle, Å": 1.22, "swelling of the crystal at a fixed number of sites, Å³, from the stress": 3.5, "Bader charge, e": -0.95, "host atoms' median Bader charges, e": {"Nb": -0.59}}, "search": {"starts": 6, "of which ended in this form": 1, "next lowest ends, in r²SCAN": [{"eV higher, in the large cell": 0.05, "nearest atoms": {"Al": 1}, "shortest distance, Å": 1.8}]}, "doubts": ["Some of these results are doubtful; see the notes after them."], "notes_on_the_results": {"doubts": ["Defects add very much in this crystal, as they do in semimetals. The value is only the slope at vanishing concentration, with the pure, cold crystal's Fermi level. A whole at.% would shift and blur the bands, and may add far less, as it may at room temperature."]}}, {"defect": "F bound to a vacancy on the Nb site", "the added resistivity in the dilute limit, in µΩ·cm per at.%, as a mean over directions": {"r²SCAN": 109.0, "PBEsol": 103.0, "RPBE": 110.0, "LAK": 126.0}, "the methods' range, as % of their mean": 21, "that resistivity along each axis, in r²SCAN": {"a": 123.0, "c": 81.4}, "that resistivity from the small cell, in r²SCAN": {"relaxed": 127.0, "with the host's atoms left on their sites": 164.0}, "the relaxed defect, in r²SCAN": {"nearest atoms' distances from it, Å (and those of their sites in the perfect crystal)": ["2 Al at 1.94 (1.85)"], "largest move of a host atom, Å": 0.17, "distance from the site's middle, Å": 1.41, "swelling of the crystal at a fixed number of sites, Å³, from the stress": 2.8}, "search": {"starts": 6, "of which ended in this form": 6}, "doubts": ["Some of these results are doubtful; see the notes after them."], "notes_on_the_results": {"doubts": ["Defects add very much in this crystal, as they do in semimetals. The value is only the slope at vanishing concentration, with the pure, cold crystal's Fermi level. A whole at.% would shift and blur the bands, and may add far less, as it may at room temperature.", "The small cell's value is 17% higher, so the large one's may not have converged.", "Its r²SCAN energy of formation is about 0.3 eV lower than in the small cell, and so may not have converged."]}}], "where it sits": {"about": "Each place's energy over the lowest one's, in eV, with any host atom that it replaces returned to the crystal. Vibrations are left out, and this doesn't say how much dissolves. The energies depend on the host's chemical potentials, and are given at the two outer bounds, where one of its own point defects costs nothing. A compound that forms a second phase first can stop an eV or more short of either. A functional is left out if those defects lack it, or if in it they would form by themselves. A place that is lowest at both bounds is lowest at any composition, and otherwise these don't settle it.", "at the bound that is rich in Al": {"between the sites": {"r²SCAN": 2.46, "PBEsol": 2.46, "RPBE": 2.42}, "bound to a vacancy on the Al site 2b": {"r²SCAN": 3.65, "PBEsol": 3.56, "RPBE": 3.29}, "bound to a vacancy on the Al site 4d": {"r²SCAN": 3.94, "PBEsol": 3.82, "RPBE": 3.58}, "bound to a vacancy on the Nb site": {"r²SCAN": 0.0, "PBEsol": 0.0, "RPBE": 0.0}}, "at the bound that is rich in Nb": {"between the sites": {"r²SCAN": 0.0, "PBEsol": 0.0, "RPBE": 0.04}, "bound to a vacancy on the Al site 2b": {"r²SCAN": 0.13, "PBEsol": 0.11, "RPBE": 0.0}, "bound to a vacancy on the Al site 4d": {"r²SCAN": 0.42, "PBEsol": 0.37, "RPBE": 0.29}, "bound to a vacancy on the Nb site": {"r²SCAN": 0.73, "PBEsol": 0.51, "RPBE": 0.38}}, "halfway between those": {"between the sites": {"r²SCAN": 0.86, "PBEsol": 0.98, "RPBE": 1.04}, "bound to a vacancy on the Al site 2b": {"r²SCAN": 1.53, "PBEsol": 1.58, "RPBE": 1.45}, "bound to a vacancy on the Al site 4d": {"r²SCAN": 1.81, "PBEsol": 1.84, "RPBE": 1.74}, "bound to a vacancy on the Nb site": {"r²SCAN": 0.0, "PBEsol": 0.0, "RPBE": 0.0}}}, "series": ["The resistivity of F between the sites in conductors for wiring (those whose own defects typically add over 60 µΩ·cm per at.%)", "The resistivity of foreign atoms between the sites of Al3Nb", "The resistivity of F in place of an atom in conductors for wiring (those whose own defects typically add over 60 µΩ·cm per at.%)", "The resistivity of foreign atoms on the Al site 2b of Al3Nb", "The resistivity of foreign atoms on the Al site 4d of Al3Nb", "The resistivity of foreign atoms on the Nb site of Al3Nb"], "structures, in r²SCAN": {"crystal": {"primitive vectors, Å": [[-3.8346, 0.0, 0.0], [0.0, 3.8346, 0.0], [1.9173, -1.9173, -4.2896]], "atoms, Å": ["Al -1.9173 1.9173 0", "Al 0 1.9173 -2.1448", "Al -1.9173 0 -2.1448", "Nb 0 0 0"], "supercell, in primitive vectors": [[2, 2, 4], [-1, -5, -2], [3, -1, -2]]}, "F between the sites": {"place in the crystal, Å": [-0.637, 0.637, -1.853], "nearest atoms, from there": ["F 0 0 0", "Al 0.736 1.589 -0.406", "Al -1.589 -0.736 -0.406", "Nb 0.661 -0.661 1.96", "Al 0.628 -0.628 -2.547", "Al 0.661 -2.641 -0.292", "Al 2.641 -0.661 -0.292", "Al -1.315 1.315 2.011", "Nb -1.326 1.326 -2.509", "Al -1.283 -2.559 1.821", "Al 2.559 1.283 1.821", "Al -1.316 3.203 -0.3", "Al -3.203 1.316 -0.3", "Nb -1.291 -2.553 -2.419", "Nb 2.553 1.291 -2.419", "Nb 0.643 3.193 1.855", "Nb -3.193 -0.643 1.855", "Al 2.558 -2.558 1.871", "Al -3.23 -0.626 -2.554", "Al 0.626 3.23 -2.554", "Al -3.274 -2.65 -0.289", "Al 2.65 3.274 -0.289", "Al -1.269 -0.662 4.031", "Al 0.662 1.269 4.031", "Nb 2.549 -2.549 -2.424", "Al -1.289 -4.493 -0.287", "Al 4.493 1.289 -0.287"]}, "F bound to a vacancy on the Al site 2b": {"place in the crystal, Å": [-1.917, 1.917, 0.0], "nearest atoms, from there": ["F 0 0.971 0.535", "Nb -1.982 1.919 -0.013", "Nb 1.982 1.919 -0.013", "Nb 1.974 -1.96 0.003", "Nb -1.974 -1.96 0.003", "Al 0 -1.869 2.066", "Al 0 -1.889 -2.069", "Al 1.902 0.002 -2.103", "Al -1.902 0.002 -2.103", "Al 0 1.898 2.173", "Al 0 1.943 -2.169", "Al -1.996 -0.044 2.16", "Al 1.996 -0.044 2.16", "Al 0 -3.792 0.006", "Al -3.821 -0.02 -0.003", "Al 3.821 -0.02 -0.003", "Al 0 3.833 -0.032", "Nb 0 0.007 4.25", "Nb 0 0.006 -4.279", "Al -1.894 3.818 2.121", "Al 1.894 3.818 2.121", "Al -1.912 -3.828 2.138", "Al 1.912 -3.828 2.138", "Al 1.914 -3.831 -2.134", "Al -1.914 -3.831 -2.134"]}, "F bound to a vacancy on the Al site 4d": {"place in the crystal, Å": [0.0, 1.917, -2.145], "nearest atoms, from there": ["F 0.496 0 1.117", "Al -1.882 -1.869 0.003", "Al -1.882 1.869 0.003", "Al 1.941 1.944 -0.048", "Al 1.941 -1.944 -0.048", "Al 0.01 1.871 -2.043", "Al 0.01 -1.871 -2.043", "Nb -1.952 0 -2.15", "Nb 1.975 0 -2.172", "Nb -0.01 -2.004 2.157", "Nb -0.01 2.004 2.157", "Al -1.958 0 2.261", "Al 1.937 0 2.283", "Al 3.783 0 0.002", "Al -3.81 0 0.012", "Al -0.005 -3.817 -0.011", "Al -0.005 3.817 -0.011", "Al 0.004 0 -4.256", "Al -0.008 0 4.293", "Nb 3.822 1.921 2.145", "Nb 3.822 -1.921 2.145", "Al -3.835 1.919 -2.136", "Al -3.835 -1.919 -2.136", "Nb -1.914 3.835 -2.153", "Nb -1.914 -3.835 -2.153", "Al 1.919 -3.848 2.135", "Al 1.919 3.848 2.135"]}, "F bound to a vacancy on the Nb site": {"place in the crystal, Å": [0.0, 0.0, 0.0], "nearest atoms, from there": ["F 0.274 0.274 -1.351", "Al -1.845 -1.845 -0.02", "Al -1.872 1.879 0.02", "Al 1.879 -1.872 0.02", "Al 1.896 1.896 0.082", "Al -1.936 0 2.15", "Al 0 -1.936 2.15", "Al 0 1.946 2.15", "Al 1.946 0 2.15", "Al -0.012 2.012 -2.173", "Al 2.012 -0.012 -2.173", "Al -0.014 -2.075 -2.208", "Al -2.075 -0.014 -2.208", "Nb 0.001 -3.815 -0.011", "Nb -3.815 0.001 -0.011", "Nb -0.001 3.832 0.002", "Nb 3.832 -0.001 0.002", "Al 0.001 0.001 4.226", "Al 0.002 0.002 -4.336", "Al 1.931 3.83 -2.123", "Al 3.83 1.931 -2.123", "Al -1.925 -3.832 2.133", "Al -3.832 -1.925 2.133", "Al -3.837 1.929 2.138", "Al 1.929 -3.837 2.138"]}}, "run_times": ["r²SCAN relaxation of the perfect crystal in our DFT code (4 atoms): 12 s on 8 vCPUs (AMD EPYC).", "r²SCAN relaxations from several starts, without symmetry, in our DFT code, 4 runs (64 to 65 atoms): 829 to 1,497 s each on 16 vCPUs (Intel Xeon, Intel Xeon 6975P-C).", "r²SCAN search for lower electronic states in our DFT code, 4 runs (64 to 65 atoms): 436 to 515 s each on 16 vCPUs (AMD EPYC 9755, Intel Xeon 6975P-C).", "PBEsol stresses of the perfect crystal, for its volume, in our DFT code (4 atoms): 12 s on 8 vCPUs (AMD EPYC).", "PBEsol search for lower electronic states in our DFT code, 4 runs (64 to 65 atoms): 97 to 238 s each on 16 vCPUs (AMD EPYC, AMD EPYC 9755, AMD EPYC 9R45, Intel Xeon 6975P-C).", "RPBE stresses of the perfect crystal, for its volume, in our DFT code (4 atoms): 12 s on 8 vCPUs (AMD EPYC).", "RPBE search for lower electronic states in our DFT code, 4 runs (64 to 65 atoms): 189 to 299 s each on 16 vCPUs (Intel Xeon, Intel Xeon 6975P-C, Intel Xeon Platinum 8488C).", "r²SCAN relaxation in our DFT code, in which at least one calculation stopped for want of memory, 2 runs: 294 to 816 s each on 16 vCPUs (AMD EPYC, Intel Xeon).", "r²SCAN relaxation in our DFT code, 2 runs (256 to 257 atoms): 27 to 39 s each on one H100.", "r²SCAN residual resistivity in our DFT code, 15 runs (64 to 257 atoms): 11 to 58 s each on one H100.", "r²SCAN single point on the perfect supercell in our DFT code, 2 runs (64 to 256 atoms): 6 to 33 s each on 16 vCPUs (AMD EPYC).", "r²SCAN single point on the perfect supercell in our DFT code (256 atoms): 9 s on one H100.", "PBEsol residual resistivity in our DFT code, 8 runs (256 to 257 atoms): 29 to 47 s each on one H100.", "PBEsol single point on the perfect supercell in our DFT code (256 atoms): 26 s on 16 vCPUs (AMD EPYC).", "PBEsol single point on the perfect supercell in our DFT code (256 atoms): 9 s on one H100.", "RPBE residual resistivity in our DFT code, 8 runs (256 to 257 atoms): 29 to 43 s each on one H100.", "RPBE single point on the perfect supercell in our DFT code (256 atoms): 29 s on 16 vCPUs (AMD EPYC).", "RPBE single point on the perfect supercell in our DFT code (256 atoms): 9 s on one H100.", "LAK stresses of the perfect crystal, for its volume, in our DFT code (4 atoms): 38 s on 8 vCPUs (Intel Xeon).", "LAK residual resistivity in our DFT code, 8 runs (256 to 257 atoms): 41 to 59 s each on one H100.", "r²SCAN stresses of the perfect crystal, for its volume, in our DFT code (4 atoms): 24 s on 8 vCPUs (AMD EPYC).", "r²SCAN relaxation in our DFT code, 3 runs (256 atoms): 1,016 to 2,445 s each on 16 vCPUs (Intel Xeon, Intel Xeon 6975P-C)."]}